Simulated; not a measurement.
{"formula": "Ti3CN2", "space_group": "Immm", "property": "band gap", "method": {"name": "HSE06, without phonons or spin–orbit coupling", "program": "dft", "known_error": "In our tests HSE06 closed several narrow gaps, of up to 0.3 eV, and an optical one of 0.75 eV. A zero can also be false where the real crystal has a lower symmetry."}, "notes": ["The calculation keeps the crystal's symmetry, so it could miss a gap that needs orbitals or charges to order, or atoms to pair."], "structure": {"cell": {"a": 3.014, "b": 4.256, "c": 9.058}, "sites": [["Ti", "2a", 0, 0, 0], ["Ti", "4i", 0, 0, 0.336], ["C", "2d", 0.5, 0, 0.5], ["N", "4j", 0.5, 0, 0.1659]], "relaxed_in": "r²SCAN", "starting_structure": "a calculated one from the Alexandria database"}, "values": {"band_gap_eV": 0.0}, "ground_state": {"method": "r²SCAN", "program": "dft", "energy_above_hull_meV_per_atom": 0, "band_gap_eV": 0.0, "magnetic_order": "none"}, "run_times": {"this_property": ["HSE06 single point with band energies (6 atoms, 243 k-points, bands at 7 k-points): 59 s on 16 vCPUs (AMD EPYC).", "HSE06 single point (6 atoms, 243 k-points): 18 s on 16 vCPUs (AMD EPYC).", "Together these used 21 vCPU-minutes."]}}